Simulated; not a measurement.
{"formula": "MnCoSi", "space_group": "P6_3/mmc", "property": "magnetic moments under pressure", "method": {"name": "r²SCAN, from cells of slightly less and more volume with the shape and atoms relaxed, at 0 K", "program": "dft", "known_error": "In our tests of r²SCAN on three strongly magnetic metals, the net moment's fall with pressure was within 12% of the measured one in two of them, but three times too small in YFe₂, and in 29 crystals whose d ln m/d ln V was 1 or more, another meta-GGA found no magnetic order in half, and typically differed by a factor of two in the rest."}, "notes": ["r²SCAN can give V, Cr or Mn moments that are too large, or that the real metal lacks, and may then make it far too soft. In one test, on ten metals in which a third or more of the atoms were of those elements and had at least 1 μB, three bulk moduli were 24 to 43% below the measured ones, and the rest within 18%.", "The remaining notes are on the crystal's structure and ground state.", "r²SCAN puts the magnetic metals Cr, Fe and Co too low in energy beside many of their compounds, so one that has been made can seem unstable, most of all where that element is among its competing phases.", "r²SCAN can give a metal moments that are too large, or that the real one lacks, and can choose the wrong order.", "r²SCAN's large moments on Mn made several metals' volumes over 5% too large in our tests."], "caution": "Some of these results are doubtful; see the notes after them.", "structure": {"cell": {"a": 3.933, "c": 5.196}, "sites": [["Mn", "2a", 0, 0, 0], ["Co", "2c", "1/3", "2/3", 0.25], ["Si", "2d", "1/3", "2/3", 0.75]], "relaxed_in": "r²SCAN", "starting_structure": "a calculated one from the Open Quantum Materials Database"}, "values": {"log_moment_slope_with_log_volume": 1.04, "hydrostatic_bulk_modulus_GPa": 166}, "ground_state": {"method": "r²SCAN", "program": "dft", "energy_above_hull_meV_per_atom": 90, "magnetic_order": "antiferromagnetic"}, "notes_on_the_results": {"notes": ["With 2% less and more volume (steps of 0.02 in ln V), and the shape and atoms relaxed, in the same magnetic order, the pressure changes by +3.47 and −3.16 GPa, which is a bulk modulus of 166 GPa. Each 1% of volume changes a by 0.24% and c by 0.51%.", "The integral of the spin density's size, which is 1.36 μB per atom, changes by −2.12% when squeezed and by +2.04% when stretched, so d ln m/d ln V is 1.04.", "Its elastic constants didn't settle whether the structure is mechanically stable, and these results are for it with its symmetry kept.", "The remaining notes are on the crystal's structure and ground state.", "The crystal lies 90 meV per atom above another structure of this formula, a measured one (COD 1009071) in space group Pnma."]}, "run_times": {"this_property": ["r²SCAN relaxation in a fixed cell, 5 runs (12 atoms, 845 k-points, spin-polarised): from 17 s to 83 s (both of those: 3 steps) on 16 vCPUs, summing to 3.6 min."]}}